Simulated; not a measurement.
{"formula": "Cs3Rb4AgF8", "space_group": "C2/m", "property": "orbital make-up of the electronic states", "method": {"name": "r²SCAN, with Löwdin's projections of the states", "program": "our DFT code", "known_error": "In our tests on 61 crystals, our DFT code and VASP agreed within 0.05 eV on a centre and 1 point on a share nine times in ten, but another choice of orbitals often changes a share by 10 to 60% of itself, and typically moves a centre by 0.1 eV, or by 0.3 for an early metal's d and 0.7 for a metal's p."}, "notes": ["Our DFT code projects the states on free atoms' orbitals, made orthogonal by Löwdin's method, and our own script averages over energy, so counts and shares are approximate.", "A shell's centre is the mean energy of the middle 80% of its filled states, over all its element's atoms, and its marks are the means around their 10% and 90% points. Its count includes its share of the bonds, so a formally empty shell has one too.", "What a shell has below the lowest energy that is counted, as in the 2s bands of N, O and F, is left out, so its count can be short.", "Energies are from the valence-band top, and states are counted down to −12 eV, or −17 for Cs 5p and Rb 4p. A shell may have gaps between its marks, so its centre is a mean and needn't be a level. Weight in a distant band can pull a mark far out, and the centre too.", "The shares of the highest filled and the lowest empty state are means over any states that are degenerate with them. Those within 0.3 eV can differ, since a flatter band nearby can outweigh that state.", "The empty d shell of Cs isn't projected on, so the other atoms' shares take in part of that weight.", "These states are calculated without spin–orbit coupling, which would split Cs 5p and Rb 4p.", "The remaining notes are on the crystal's structure and ground state.", "r²SCAN puts Cu's and Ag's filled d levels too high, so such a compound's gap is typically 1 to 2 eV too narrow, and can close."], "caution": "Some of these results are doubtful; see the notes after them.", "values": {"filled_shells": {"Cs 5p": {"electrons_per_atom": 5.9, "centre_eV": -6.63, "lower_mark_eV": -7.1, "upper_mark_eV": -5.6}, "Rb 4p": {"electrons_per_atom": 6.0, "centre_eV": -9.03, "lower_mark_eV": -9.9, "upper_mark_eV": -8.6}, "Ag 4d": {"electrons_per_atom": 10.0, "centre_eV": -1.15, "lower_mark_eV": -2.6, "upper_mark_eV": -0.2}, "F 2p": {"electrons_per_atom": 5.8, "centre_eV": -2.0, "lower_mark_eV": -2.7, "upper_mark_eV": -1.5}}, "shares_within_0.3_eV_of_the_valence_band_top_percent": {"Ag 4d": 67, "F 2p": 31, "the rest": 2}, "shares_within_0.3_eV_of_the_conduction_band_bottom_percent": {"F 2p": 7, "Ag 4d": 1, "the rest": 92}, "shares_of_the_highest_filled_state_percent": {"Ag 4d": 66, "F 2p": 32, "the rest": 1}, "shares_of_the_lowest_empty_state_percent": {"F 2p": 5, "Ag 4d": 1, "the rest": 94}}, "structure": {"cell": {"a": 14.077, "b": 8.024, "c": 7.965, "beta": 123.91}, "sites": [["Cs", "2a", 0, 0, 0], ["Cs", "4e", 0.25, 0.25, 0], ["Rb", "2c", 0, 0, 0.5], ["Rb", "2d", 0, 0.5, 0.5], ["Rb", "4f", 0.25, 0.25, 0.5], ["Ag", "2b", 0, 0.5, 0], ["F", "4i", 0.2269, 0, 0.7145], ["F", "4i", 0.2565, 0, 0.269], ["F", "8j", 0.0055, 0.2848, 0.2312]], "relaxed_in": "r²SCAN", "starting_structure": "a calculated one from the Alexandria database"}, "ground_state": {"method": "r²SCAN", "program": "our DFT code", "energy_above_hull_meV_per_atom": 53, "magnetic_order": "none"}, "notes_on_the_results": {"notes": ["The highest energy at which Cs 5p holds most of the states is −6.11 eV, and the next band begins 3.00 eV above that. The highest energy at which Rb 4p holds most of the states is −8.56 eV, and the next band begins 1.10 eV above that.", "The rest of the states lies in shells that aren't named, such as most elements' outer s, or in no orbital, as between the atoms. At the conduction-band bottom it is so large that the named shells are a poor description. Most metals' empty p shells aren't projected on, so their neighbours' counts and shares take in part of that weight."]}, "run_times": {"this_property": ["Our DFT code, r²SCAN single point with density of states (16 atoms, 100 k-points, 900-point k-mesh for the density of states): 82 s on 16 vCPUs (Intel Xeon)."]}}